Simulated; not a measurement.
{"formula": "PdAuZnAl", "space_group": "P4mm", "property": "optical response and colour of a metal", "method": {"name": "r²SCAN", "program": "dft", "known_error": "In our tests on 21 metals, its reflectance near 633 nm missed the measured one by 4 percentage points in the median, but by 19 to 28 in copper, TiN and AuAl₂, and in an earlier test by 38 in VN."}, "notes": ["The spectrum is that of independent particles, without local fields or spin–orbit coupling. The free electrons' damping isn't calculated, but taken as 0.1 eV. The transitions between bands are smeared by 0.1 eV, and their lifetimes, which would smooth peaks and dips, are left out.", "A reflectance is a flat surface's at normal incidence, and the colour is that of its mirror reflection in daylight. They and ε are means over polarisations. The film is free-standing and has that mean ε, and the sunlight is AM1.5G. The sphere is far smaller than the wavelength, and a value for a range is a mean over photon energy. The dip is the lowest clear local minimum from 390 to 750 nm, and its place is only rough.", "r²SCAN puts the filled d bands of Au too high, so any transitions from them begin too low, in a true metal by some tenths of an eV.", "The lowest plasmon is taken as the first energy at which ε₁ rises through zero with an ε₂ under 2, or under 5 if that zero is sharp. The strongest peak of energy loss can lie far higher. Over 8 eV ε₁ often grazes zero, so the plasmon can be many eV wide, and another zero could have counted. Its energy hasn't been tested against measurement."], "values": {"unscreened_plasma_energy_of_free_electrons_eV": 8.41, "least_unscreened_plasma_energy_over_polarisations_eV": 8.26, "polarisation_of_plasmon_and_onset": "none, as they are those of the mean ε", "lowest_plasmon_eV": 16.08, "interband_onset_eV": null, "reflectance_percent": {"450 nm": 49, "550 nm": 51, "633 nm": 79, "650 nm": 81}, "permittivity_at_633_nm": {"ε1": -10, "ε2": 4.9}, "dip_in_reflectance": {"wavelength_nm": 520, "reflectance_percent": 44}, "interband_ε2": {"0.5 eV": 62, "0.75 eV": 24, "1 eV": 8.3, "1.25 eV": 4.9, "1.5 eV": 3.6, "2 eV": 4.2, "3 eV": 10, "5 eV": 4.9}, "plasmonic_quality_−ε1/ε2_at_633_nm": 2.1, "colour_CIELAB": {"L*": 80, "a*": 17, "b*": 9, "C*": 19}, "sunlight_absorbed_by_an_opaque_piece_percent": 23, "daylight_through_a_10_nm_film_percent": 50, "width_of_hyperbolic_range_eV": 0.0, "absorption_of_a_small_sphere_in_water_um2_per_um3": {"400 to 700 nm": 27, "700 to 1350 nm": 1.5}, "mean_interband_ε2_from_800_to_2500_nm": 16}, "structure": {"cell": {"a": 3.102, "c": 6.198}, "sites": [["Pd", "1a", 0, 0, 0], ["Au", "1a", 0, 0, 0.486], ["Zn", "1b", 0.5, 0.5, 0.7525], ["Al", "1b", 0.5, 0.5, 0.2242]], "relaxed_in": "r²SCAN", "starting_structure": "a calculated one from the Alexandria database"}, "ground_state": {"method": "r²SCAN", "program": "dft", "energy_above_hull_meV_per_atom": 52, "magnetic_order": "none"}, "notes_on_the_results": {"notes": ["The free electrons' plasma energy is 8.41 eV (8.5 across c and 8.3 along c). The mean ε₁ first rises through zero at 5.76 eV, but with an ε₂ of 4.6 that is too damped to count as a plasmon. With such a loss a zero counts only if its width is under a fifth of its energy, and this one's width is 5.14 eV. The lowest zero that is sharp, or has little loss, is the plasmon at 16.08 eV.", "Up to 8 eV, the mean ε₂ of the transitions between bands has a local peak of 10 at 2.8 eV. It is already over 1 at 0.3 eV, the lowest energy that is looked at, so no onset is given. A clear window, in which it stays under 1 just above the plasmon, is looked for only where the plasmon lies under 5 eV.", "At 633 nm, depending on the polarisation, it reflects 76% across c and 83% along c, a contrast of 7 points.", "Between 0.5 and 5 eV, a small sphere of it in water absorbs with its most prominent peak at 2.20 eV, where its cross-section for each volume is 42 μm² per μm³ and ε is −3.8 + 4.0i for the polarisation that absorbs most. By 5 eV that cross-section has risen further, to 77. The sphere's plasmon needs ε₁ near −3.5 and a small ε₂.", "From 6.55 eV to 6.87 eV, ε₁ is negative for one polarisation and positive for another, and that is the widest of several such stretches. But to count as hyperbolic it has to be larger in size than ε₂ in both, and no such range is 0.05 eV wide. Within that stretch it comes nearest at 6.72 eV, where ε is −0.07 + 4.5i across c and 0.31 + 4.7i along c."]}, "run_times": {"this_property": ["r²SCAN single point with independent-particle optics (4 atoms, 968 k-points, 484-point k-mesh for the optics, 51 bands, k·p interpolation between the k-points): 34 s on 4 vCPUs (AMD EPYC)."]}}